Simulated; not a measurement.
{"material": "amorphous Si₆₅Ge₃₅ oxide", "family": "silicate glasses and oxynitrides", "design": {"base": "Si", "second": "Ge", "second_percent": 35, "third": null, "third_percent": 0, "fourth": null, "fourth_percent": 0, "nitrogen": 0}, "nominal_atomic_percent": {"Ge": 11.67, "O": 66.67, "Si": 21.67}, "method": "The learned potential PET-MAD-S 1.6 cooled 6 melts of about 102 atoms (starting temperature 4200 to 4500 K) at 92 to 99 K/ps, with its pressure corrected to DFT's, to 45% of their starting temperature, and then to 300 K in a few ps. r²SCAN+rVV10 then relaxed each glass's atoms and volume at 0 K. Springs kept the hot anions from pairing. So fast a quench leaves more disorder than a real glass has, and the composition may really crystallise or unmix. VASP then calculated the cells in r²SCAN+rVV10 at one k-point, without spin. A learned potential proposes how the ions follow a strain or a field, and directions in which it slides are pinned. That can leave one cell's modulus a fifth too high. The moduli are Voigt's averages, an upper bound. Neighbours are counted within 1.32 times the cation's usual distance to its three nearest anions, and their means are over the cations. The mean bond length averages each kind of bond's median. The formation energy is from the elements' crystals and molecules, with no correction. The electrons' responses are plain r²SCAN's. The spectrum is of independent electrons on a finer mesh, with the empty bands raised by HSE06's shift. Tauc's line is fitted where α is 30,000 to 200,000 per cm, and no gap is given where it ends well below the cells' lowest transitions. The index is at 633 nm, from ε∞ in a finite field, with that spectrum's dispersion.", "check_against_measurements": {"summary": "Against measurements on dense films and bulk glasses of oxides and oxynitrides, this method's mean error, and its root-mean-square error in a change, were: density 1% low and 5% (45 cases); Young's modulus 18% low and 21% (29 cases); index 1% high and 3% (34 cases); dielectric constant κ 3% low and 37% (76 cases); Tauc gap 13% low and 23% (31 cases, and 1 with no value). Over amorphous materials of all sorts, they were 1% high and 2% for 50 bond lengths, and 1% high and 13% for 53 coordination numbers. No formation energy or thermal conductivity was compared.", "properties": {"density": {"bar": "met", "least_change_taken_as_resolved": "12%"}, "Young's modulus": {"bar": "missed, with an error in a change of 21% (23% among films), against a bar of 11% and 64% for predicting no change", "least_change_taken_as_resolved": "26%"}, "refractive index": {"bar": "missed, with an error in a change of 4.1% among films, against a bar of 3.5% and 19% for predicting no change", "least_change_taken_as_resolved": "7%"}, "dielectric constant κ": {"bar": "missed, with an error in a change of 37% (45% among films), against a bar of 15% and 90% for predicting no change", "least_change_taken_as_resolved": "57%"}, "Tauc gap": {"bar": "missed, with an error in a change of 23%, against a bar of 9% and 39% for predicting no change", "least_change_taken_as_resolved": "26%"}, "mean bond length": {"bar": "missed, with an error in a change of 2.7% among films, against a bar of 2% and 22% for predicting no change", "least_change_taken_as_resolved": "4%"}, "mean coordination number": {"bar": "missed, with an error in a change of 13% (15% among films), against a bar of 10% and 69% for predicting no change", "least_change_taken_as_resolved": "17%"}}}, "density_g_per_cm3": {"mean": 2.758, "standard_error": 0.017, "cells": 6}, "youngs_modulus_gpa": {"mean": 62.339, "standard_error": 2.053, "cells": 6}, "refractive_index": {"mean": 1.522, "standard_error": 0.005, "cells": 4}, "static_dielectric_constant": {"mean": 4.363, "standard_error": 0.058, "cells": 4}, "tauc_gap_ev": {"mean": 5.308, "standard_error": 0.531, "cells": 4}, "mean_coordination": {"mean": 4.01, "standard_error": 0.006, "cells": 6}, "mean_bond_length_angstrom": {"mean": 1.666, "standard_error": 0.001, "cells": 6}, "formation_energy_ev_per_atom": {"mean": -2.524, "standard_error": 0.009, "cells": 6}, "neighbours": {"Ge": {"O": {"number": 4.028, "median_distance_angstrom": 1.748}}, "O": {"Ge": {"number": 0.704, "median_distance_angstrom": 1.748}, "Si": {"number": 1.3, "median_distance_angstrom": 1.622}}, "Si": {"O": {"number": 4.0, "median_distance_angstrom": 1.622}}}, "spectrum": {"note": "Near and below the gap it includes the defect states that so fast a quench leaves.", "photon_energy_ev": [4.3, 4.8, 5.3, 5.8, 6.3, 6.8, 7.3, 7.8, 8.3], "epsilon_2": [0.0, 0.003, 0.009, 0.014, 0.097, 0.217, 0.372, 0.638, 0.725]}, "notes_on_the_results": {"remarks": ["HSE06's highest filled and lowest empty levels at Γ, which may be a defect's, lie 5.77, 4.69, 5.95, 6.22 eV apart in the cells. It puts the six levels on each side of the gap 1.36 eV further apart, on average, than r²SCAN does.", "Tauc's line is fitted to the cells' mean r²SCAN spectrum of independent electrons, raised by that much, where α is 30,000 to 200,000 cm⁻¹. α first reaches 10,000 cm⁻¹ at 6.15 eV and 100,000 cm⁻¹ at 7.50 eV.", "The cells' own indices are 1.510, 1.530, 1.519, 1.530, and those cells' mean density is 2.761 g/cm³."]}, "run_times": ["melt and quench on the learned potential PET-MAD-S 1.6, 6 runs (99 to 102 atoms): 3,824 to 5,424 s each on 4 vCPUs (Intel Xeon).", "r²SCAN+rVV10 relaxation in VASP, 6 runs (99 to 102 atoms): 489 to 1,653 s each on 16 vCPUs (AMD EPYC, Intel Xeon).", "r²SCAN response to a field in VASP, 4 runs (99 to 102 atoms): 1,089 to 2,707 s each on 16 vCPUs (AMD EPYC, Intel Xeon).", "r²SCAN+rVV10 force constants in VASP, 4 runs (99 to 102 atoms): 758 to 1,181 s each on 16 vCPUs (AMD EPYC, Intel Xeon).", "r²SCAN+rVV10 elastic constants in VASP, 6 runs (99 to 102 atoms): 1,521 to 2,705 s each on 16 vCPUs (AMD EPYC, Intel Xeon).", "HSE06 levels in VASP, 4 runs (99 to 102 atoms): 212 to 303 s each on 16 vCPUs (AMD EPYC, Intel Xeon).", "r²SCAN optical spectrum in VASP, 4 runs (99 to 102 atoms): 696 to 1,074 s each on 16 vCPUs (AMD EPYC, Intel Xeon).", "r²SCAN response to a field in VASP (again, by damped steps, as the Born charges had missed their sum rule), 2 runs (99 to 102 atoms): 1,518 to 3,110 s each on 16 vCPUs (AMD EPYC, Intel Xeon)."]}